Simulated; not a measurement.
{"formula": "GeNTe", "space_group": "C2/m", "property": "relaxed structure and formation energy", "method": {"name": "r²SCAN+rVV10", "program": "dft", "known_error": "On layered crystals in our tests, it missed measured formation enthalpies by 0.08 eV per atom and volumes by 1.9% on average. Its competing phases and elements may have used one too. Put on one zero, their energies agreed within 0.13 meV per atom in nine of ten, but about one magnetic run in fifty ended in another state."}, "notes": ["The values with spin–orbit coupling rest on a further run, with no atom moved. All the others leave it out.", "The hull is built from a list of measured and predicted phases of these elements, in the same method. Most of those were relaxed by a learned potential and then loosely by DFT, which in a few left the potential's cell as it was.", "Our list of phases has no other structure of this formula, so none was compared."], "caution": "Some of these results are doubtful; see the notes after them.", "structure": {"cell": {"a": 5.959, "b": 5.957, "c": 9.375, "beta": 102.46}, "sites": [["Ge", "4i", 0.2071, 0, 0.3731], ["N", "4i", 0.0927, 0, 0.0229], ["Te", "4i", 0.3069, 0, 0.6674]], "relaxed_in": "r²SCAN+rVV10", "before_relaxation": {"source": "a calculated one from the Alexandria database", "space_group": "C2/m", "cell": {"a": 6.035, "b": 6.033, "c": 10.986, "beta": 102.08}, "sites": [["Ge", "4i", 0.2085, 0, 0.3906], ["N", "4i", 0.0553, 0, 0.0474], ["Te", "4i", 0.3053, 0, 0.6445]]}}, "values": {"formation_energy_eV_per_atom": 0.027, "energy_above_hull_meV_per_atom": 170, "cohesive_energy_eV_per_atom": 3.76, "band_gap_eV": 0.44, "gap_is_direct": false, "least_direct_gap_eV": 0.51, "density_g_per_cm3": 4.38, "volume_Å3_per_atom": 27.08, "magnetic_order": "none", "formation_energy_with_spin_orbit_eV_per_atom": 0.032, "band_gap_with_spin_orbit_eV": 0.4, "least_direct_gap_with_spin_orbit_eV": 0.48, "dimensions_of_bonding": 2, "is_polar": false, "nearest_neighbours_Å": {"N–N": 1.1, "Ge–Te": 2.69}, "neighbours": {"Ge": "5 Te (1 at 2.69 and 4 at 3.00 Å) [GeTe₅ square pyramid]", "N": "1 N at 1.10 Å", "Te": "5 Ge (1 at 2.69 and 4 at 3.00 Å)"}, "shortest_distances_of_other_pairs_Å": {"Ge–N": 3.21, "Ge–Ge": 3.78}, "lowest_mixture_of_other_formulas": [{"formula": "Ge3N4", "space_group": "P6_3/m", "share_of_atoms": 0.583, "formation_energy_eV_per_atom": -0.226, "structure_is_from": "the Materials Project"}, {"formula": "Te", "share_of_atoms": 0.25}, {"formula": "GeTe", "space_group": "R-3m", "share_of_atoms": 0.167, "formation_energy_eV_per_atom": -0.069, "structure_is_from": "Alexandria"}], "energy_above_that_mixture_meV_per_atom": 170}, "notes_on_the_results": {"notes": ["DFT reaches this structure both by itself and after a learned potential has taken the relaxation's first steps. No distortion of lower symmetry was looked for, except any that an order of spins or orbitals brings, so the crystal may be unstable against one.", "With a gap as narrow as this crystal's, r²SCAN+rVV10 can put the wrong valley lowest, as it does in Ge.", "Through its 5 Te, Ge shares edges with 8 Ge, and corners with 4 Ge (Ge–Te–Ge 166°). That count leaves out N.", "The strongest bonds, judged by their lengths, form layers and separate N₂ groups, and the shortest contact between those is Ge–N at 3.21 Å.", "The formation energy is relative to diamond Ge, N₂ molecules and trigonal Te.", "No moments survive from a start with parallel spins.", "The band gap is indirect, from a point near k = (0.38, 0.38, 0.14) to a point near k = (0.43, 0.43, −0.62). At their nearest, the two edges' k-points lie 0.18 Å⁻¹ apart. The least direct gap lies at a point near k = (0.4, 0.4, 0.14). Here k is in the reciprocal axes of the conventional cell.", "In r²SCAN+rVV10, a gap as narrow as this crystal's is often half the real one, or less."]}, "run_times": {"relaxation_and_ground_state": ["The learned potential PET-MAD, first guess at the structure, which DFT may not use (6 atoms): 14 s on 4 vCPUs (AMD EPYC).", "r²SCAN+rVV10 single point, 3 runs (6 atoms): from 7 s (75 k-points) to 9 s (48 k-points, spin-polarised) on 4 vCPUs (AMD EPYC), summing to 24 s.", "r²SCAN+rVV10 relaxation, 5 runs (6 atoms): from 12 s (64 k-points, 4 steps) to 21 s (48 k-points, 10 steps) on 4 vCPUs (AMD EPYC), summing to 77 s.", "r²SCAN+rVV10 relaxation (6 atoms, 243 k-points, 8 steps): 17 s on 16 vCPUs (AMD EPYC).", "r²SCAN+rVV10 single point with band energies (6 atoms, 144 k-points, bands at 236 k-points): 10 s on 16 vCPUs (AMD EPYC).", "r²SCAN+rVV10 single point with band energies, 5 runs (6 atoms, 144 k-points): from 10 s (bands at 17 k-points) to 23 s (bands at 102 k-points) on 4 vCPUs (AMD EPYC), summing to 75 s.", "r²SCAN+rVV10+SOC single point with band energies (6 atoms, 75 k-points, bands at 15 k-points): 9 s on 16 vCPUs (AMD EPYC).", "Together these used 22 vCPU-minutes."]}}